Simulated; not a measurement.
{"formula": "Sc12Ni5In", "space_group": "Immm", "property": "plasma frequency and Fermi velocity", "method": {"name": "r²SCAN", "program": "The DFT code and BoltzTraP2 26.3.1", "known_error": "In our tests on 28 metals, its plasma frequencies missed the measured ones by 13% in the median and were mostly too high, most of all in the magnets Fe and FeSn, at 1.7 and 2.6 times the measured."}, "notes": ["BoltzTraP2 interpolated the bands from 677 irreducible k-points. The sums over the Fermi surface are at 300 K, without spin–orbit coupling. The plasma frequency is Drude's, unscreened. All electrons are taken to have one mean free path λ, which isn't calculated. Correlations that make electrons heavier are left out."], "structure": {"cell": {"a": 8.739, "b": 8.793, "c": 9.226}, "sites": [["Sc", "8l", 0, 0.1953, 0.2204], ["Sc", "8m", 0.301, 0, 0.3235], ["Sc", "8n", 0.2852, 0.1832, 0], ["Ni", "2a", 0, 0, 0], ["Ni", "4g", 0, 0.356, 0], ["Ni", "4j", 0.5, 0, 0.1263], ["In", "2c", 0.5, 0.5, 0]], "relaxed_in": "r²SCAN", "starting_structure": "a calculated one from the Alexandria database"}, "values": {"plasma_frequency_eV": 1.74, "rms_fermi_velocity_1e5_m_per_s": 1.57, "resistivity_times_mean_free_path_1e-16_ohm_m2": 28.4, "lowest_plasma_frequency_eV": 1.41, "highest_plasma_frequency_eV": 2.12, "resistivity_times_mean_free_path_along_best_axis_1e-16_ohm_m2": 21.8, "resistivity_times_mean_free_path_along_worst_axis_1e-16_ohm_m2": 38.5}, "ground_state": {"method": "r²SCAN", "program": "dft", "energy_above_hull_meV_per_atom": 0, "magnetic_order": "none"}, "notes_on_the_results": {"notes": ["The plasma frequency is 2.12 eV along b, 1.61 along a and 1.41 along c, with a root mean square of 1.74. On their own k-mesh, these sums have 0.92 states per eV and atom at the Fermi level.", "The resistivity times λ is 21.8 × 10⁻¹⁶ Ω m² along b, 29.7 along a and 38.5 along c, with a harmonic mean of 28.4."]}, "run_times": {"this_property": ["r²SCAN single point with band energies, 7 runs (18 atoms, 5×5×5 k-mesh): from 17 s (bands at 46 k-points) to 64 s (bands at 677 k-points) on 16 vCPUs (AMD EPYC), summing to 4.3 min.", "BoltzTraP2, band interpolation and Boltzmann transport, 4 runs (18 atoms, 10 bands): from 3 s (46 irreducible k-points) to 6 s (677 irreducible k-points) on 4 vCPUs (AMD EPYC), summing to 16 s.", "Together these used 70 vCPU-minutes."]}}